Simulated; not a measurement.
{"formula": "C10H8O5", "space_group": "P-1", "property": "Bader charges", "method": {"name": "r²SCAN+rVV10, with Bader's analysis of an all-electron density by linearised augmented plane waves (LAPW), on the structure that was relaxed by PAW", "program": "dft", "known_error": "We give no figure for the error by LAPW, which is used since the crystal has a C–C bond under 1.3 Å. How the electrons of a short C–C bond, triple or double, are divided between its two carbons is sensitive to the method and the basis, so those carbons' own charges are less sure than an element's mean."}, "notes": ["Sites are numbered by element in the order of the structure's list, and are given only where an element's atoms differ by 0.05 e or more.", "A Bader charge is not an oxidation state: in a salt it's usually smaller, and in an alloy it also counts how the atoms share the space.", "Our own script averages the atoms' charges, and gives any maximum of the density on a bond between two like atoms of a non-metal or metalloid to those atoms.", "The remaining notes are on the crystal's structure and ground state.", "In a crystal of molecules, the gap in r²SCAN+rVV10 was typically 35 to 45% narrower than by G₀W₀ in our tests."], "structure": {"cell": {"a": 3.579, "b": 9.751, "c": 13.231, "alpha": 92.53, "beta": 95.18, "gamma": 104.15}, "sites": [["C", "2i", -0.0054, 0.0989, 0.3301], ["C", "2i", 0.0362, 0.2298, 0.3834], ["C", "2i", 0.0658, 0.9518, 0.1793], ["C", "2i", 0.0783, 0.7634, 0.5171], ["C", "2i", 0.1095, 0.0929, 0.2325], ["C", "2i", 0.1781, 0.7571, 0.4328], ["C", "2i", 0.1948, 0.3544, 0.3373], ["C", "2i", 0.267, 0.2167, 0.1869], ["C", "2i", 0.3098, 0.3474, 0.2396], ["C", "2i", 0.5071, 0.5218, 0.8077], ["H", "2i", 0.0434, 0.372, 0.9397], ["H", "2i", 0.1235, 0.9986, 0.6349], ["H", "2i", 0.1992, 0.8543, 0.0653], ["H", "2i", 0.2449, 0.6478, 0.9769], ["H", "2i", 0.2321, 0.4562, 0.3783], ["H", "2i", 0.2651, 0.7508, 0.3582], ["H", "2i", 0.3539, 0.211, 0.1111], ["H", "2i", 0.369, 0.3188, 0.7864], ["O", "2i", 0.1569, 0.6978, 0.0318], ["O", "2i", 0.1073, 0.1571, 0.785], ["O", "2i", 0.23, 0.955, 0.0948], ["O", "2i", 0.3508, 0.5225, 0.8867], ["O", "2i", 0.5193, 0.4047, 0.7568]], "relaxed_in": "r²SCAN+rVV10", "starting_structure": "a measured one from the Crystallography Open Database"}, "values": {"mean_charges_e": {"C": 0.32, "H": 0.39, "O": -1.25}, "charges_of_unlike_sites_e": {"C1": 0.01, "C2": 0.1, "C3": 1.69, "C4": -0.34, "C5": 0.0, "C6": 0.01, "C7": 0.01, "C8": 0.01, "C9": 0.0, "C10": 1.66, "H1": 0.64, "H2": 0.09, "H3": 0.67, "H4": 0.64, "H5": 0.08, "H6": 0.2, "H7": 0.09, "H8": 0.68}, "mean_basin_volumes_Å3": {"C": 10.3, "H": 3.9, "O": 16.9}}, "ground_state": {"method": "r²SCAN+rVV10", "program": "dft", "energy_above_hull_meV_per_atom": 240, "magnetic_order": "none"}, "notes_on_the_results": {"notes": ["The remaining notes are on the crystal's structure and ground state.", "Its volume ends 6% smaller than in the measured structure from which it began. The calculation leaves out thermal and zero-point expansion."]}, "run_times": {"this_property": ["r²SCAN+rVV10 all-electron LAPW single point with Bader charges (46 atoms, 96 k-points): 6.6 min on 16 vCPUs (Intel Xeon)."]}}